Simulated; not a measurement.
{"formula": "Pb3ZrTi2O9", "space_group": "Pmm2", "property": "point defect", "of": {"defect": "Tl on Pb's site", "site": ["Pb", "2g", 0, 0.3251, 0.0011]}, "method": {"name": "r²SCAN supercell at one k-point, searched from several starting structures in PBEsol, corrected for its size, and set against HSE06's band edges", "program": "VASP 6.6.1, with our DFT code for the band edges and the permittivity, and pydefect 0.10.1 for the correction", "known_error": "Twenty-four acceptors' levels were 0.26 eV from measured ones on average, and mostly too deep; formation energies were 0.5 eV off for Schottky and Frenkel pairs, nearly all in halides, and a like calculation of neutral oxygen vacancies was 0.8 eV off."}, "notes": ["Charges from +1 to −1 were calculated, in a supercell of 90 atoms whose images lie 9.6 Å apart. There, at one mean-value k-point, away from Γ, VASP relaxed nine defect structures with PBEsol, and then, with r²SCAN, the best at each charge that the defect held. A relaxation stops, often at its first step in the second functional, once it is predicted to gain under 4 meV more in the first or 8 meV in the second, and that gain is counted. One that runs out of steps may have up to 50 meV left. The size correction (after Kumagai and Oba) uses a static permittivity of 18 to 131 by axis. Of two sites it is on the one that is lowest at a charge of −1, by 0.19 eV in PBEsol. Its other charges were started only there, and on another site its levels may differ.", "Spin–orbit coupling is left out, and could move a level in the 6p shell of Tl by half an eV or more, though hardly one in its 6s shell.", "Only the nearest neighbours are listed, so longer bonds may be left out. In such a compound of Pb and Ti, HSE06's gap may be too wide as well as too narrow, and the levels' depths err with it. The edges' error also passes into the formation energies of charged states, and of those with a shallow or localised carrier.", "The remaining notes are on the crystal's structure and ground state.", "The gap in r²SCAN is typically 20 to 30% too narrow, by our tests."], "caution": "Some of these results are doubtful; see the notes after them.", "structure": {"cell": {"a": 3.965, "b": 11.792, "c": 4.367}, "sites": [["Pb", "1a", 0, 0, 0], ["Pb", "2g", 0, 0.3251, 0.0011], ["Zr", "1d", 0.5, 0.5, 0.5586], ["Ti", "2h", 0.5, 0.1622, 0.5511], ["O", "1b", 0, 0.5, 0.6613], ["O", "1c", 0.5, 0, 0.6529], ["O", "1d", 0.5, 0.5, 0.1114], ["O", "2g", 0, 0.1625, 0.6438], ["O", "2h", 0.5, 0.163, 0.1517], ["O", "2h", 0.5, 0.3231, 0.6486]], "relaxed_in": "r²SCAN", "starting_structure": "a calculated one from the Materials Project"}, "values": {"host_band_gap_eV": 3.39, "stable_charges": [1, -1], "transition_levels": [{"charges": "+1/-1", "above_valence_band_eV": 0.7, "below_conduction_band_eV": 2.68}], "formation_energy_with_fermi_level_at_valence_band_top_eV": {"+1": 0.23, "-1": 1.64}, "formation_energy_with_fermi_level_in_mid_gap_eV": -0.06, "growth_for_these_energies": {"favours_the_defect": "most", "chemical_potentials_from_elements_at_0_K_eV": {"Tl": -0.57, "Pb": -1.4}, "in_equilibrium_with": ["the phases into which the crystal would decompose, in its place", "O₂ gas at 1000 K and 1 bar", "solid PbO from the Materials Project", "solid PbTiO₃ from the Materials Project", "solid Tl₂TiO₃ from the Materials Project"]}}, "ground_state": {"method": "r²SCAN", "program": "our DFT code", "energy_above_hull_meV_per_atom": 23, "magnetic_order": "none"}, "notes_on_the_results": {"notes": ["Aligned by the mean electrostatic potential, HSE06's valence-band top lies 0.39 eV below r²SCAN's, and its conduction-band bottom 0.54 eV above r²SCAN's, whose gap is 2.46 eV with the supercell's settings. These values leave out spin–orbit coupling, which narrows the ground state's gap by 0.02 eV. Unless it is said below, a deep level stays put while those edges move, so its depth changes by that edge's shift.", "The level (+1/−1) takes more than one electron at once (negative U), and there the charge 0 lies 0.15 eV higher with its hole self-trapped (and its self-interaction taken out).", "At a charge of −1, it has 12 O at 2.77 to 3.32 Å, where Pb had 8 O at 2.47 to 2.90 Å, and lies 0.3 Å off the site. At a charge of +1, it has 8 O at 2.33 to 2.65 Å, where Pb had 8 O at 2.47 to 2.90 Å.", "These energies put the crystal 23 meV per atom above its competing phases of other formulas, which is within the functional's error, so it is taken as level with them, which narrows the chemical potentials' range or fixes them.", "The following capture's numbers are only for information, and aren't settled, since one of its two states is never stable. At a charge of 0 the defect can capture an electron from the conduction-band bottom, which frees 2.83 eV. The atoms then move, by 4.7 amu^½ Å in mass-weighted distance, and give 0.91 eV to phonons, so the emission peaks at 1.92 eV. Of that relaxation, 0.28 eV is the correction for the cell's size, mostly for the ions' polarisation beyond it. The motion and its forces are only those within the cell. By the forces that set off that motion, the phonons' mean energy is 44 meV, and so the Huang–Rhys factor is 21. That makes the band 0.47 eV wide at half its height in the cold, and 0.57 eV at 300 K. The two states' parabolas cross 1.0 eV up, which is the classical barrier to capture without light. Any error in HSE06's gap passes into these energies. This capture is at the level (0/−1), 0.56 eV above the valence-band top and 2.83 eV below the conduction-band bottom. That isn't among the levels above, since the state at a charge of 0 misses being stable by 0.15 eV where it comes nearest. In that state the hole traps itself. 45% of its orbital is on one Tl, with 16% in all on two O nearby. The Tl's 8 bonds to O, of 2.77 to 2.97 Å, shorten by between 0.02 and 0.28 Å. The Tl moves 0.27 Å relative to those neighbours.", "With the Fermi level at the valence-band top, the formation energy is 1.08 eV at a charge of 0. By these runs that charge is never stable.", "O₂ is taken as no richer than at 1000 K and 1 bar, and all else is at 0 K. With the Fermi level less than 1.75 eV below the conduction-band bottom its energy is below zero, so it would form until it had pushed the Fermi level back.", "Another form of this crystal is 2 meV per atom lower, so this one may be unstable to a distortion that this supercell can't hold."]}, "run_times": {"this_property": ["Our DFT code, r²SCAN single point (15 atoms, 50 k-points): 11 s on 4 vCPUs (AMD EPYC).", "Our DFT code, HSE06 single point with band energies (15 atoms, 50 k-points, bands at 5 k-points): 1.9 min on 16 vCPUs (AMD EPYC).", "Our DFT code, r²SCAN single point with band energies (15 atoms, 96 k-points, bands at 4 k-points): 15 s on 4 vCPUs (AMD EPYC).", "Our DFT code, r²SCAN DFPT Γ-point phonons, permittivity and Born charges with their ground state (15 atoms, 72 k-points, further k-points of its own for the field's response): 53 s on 16 vCPUs (AMD EPYC).", "Our DFT code, r²SCAN DFPT Γ-point phonons with their ground state (15 atoms, 288 k-points): 2.2 min on 16 vCPUs (AMD EPYC).", "pydefect, finite-size charge corrections, 15 runs: 3 to 8 s each on 4 vCPUs (AMD EPYC), summing to 72 s.", "Its runs, timed or not, include those on the perfect crystal, and any on an element, but not those behind its hull of competing phases."]}}